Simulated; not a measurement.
{"formula": "AgSbS2", "space_group": "C2/c", "property": "electronic permittivity and Born charges", "method": {"name": "HSE06 perturbation theory, with the ions held, on the structure from r²SCAN", "program": "dft", "known_error": "In our tests of HSE06 on 19 crystals without moments, the electronic permittivity was typically 2% from the measured one, and at worst 35% too low."}, "notes": ["Those differ slightly, which adds to the error of any difference between the runs, and can by itself fail a check.", "The structure's stability wasn't tested in HSE06.", "The values leave out spin–orbit coupling.", "The remaining notes are on the crystal's structure and ground state.", "r²SCAN puts Cu's and Ag's filled d levels too high, so such a compound's gap is typically 0.6 to 1.1 eV too narrow, and can close."], "caution": "Some of these results are doubtful; see the notes after them.", "structure": {"cell": {"a": 12.796, "b": 4.627, "c": 13.274, "beta": 98.65}, "sites": [["Ag", "4a", 0, 0, 0], ["Ag", "4e", 0, 0.4918, 0.25], ["Sb", "8f", 0.2451, 0.0244, 0.8722], ["S", "8f", 0.1087, 0.3075, 0.4142], ["S", "8f", 0.1439, 0.1522, 0.699]], "relaxed_in": "r²SCAN", "starting_structure": "a measured one from the Crystallography Open Database"}, "values": {"electronic_permittivity": null, "refractive_index": null, "principal_refractive_indices": null, "birefringence": null, "reflectance_below_the_gap": null, "electronic_polarisability_Å3_per_formula_unit": null, "electronic_permittivity_tensor": null, "born_charges_e": null}, "ground_state": {"method": "r²SCAN", "program": "dft", "energy_above_hull_meV_per_atom": 0, "magnetic_order": "none"}, "notes_on_the_results": {"notes": ["The numbers that follow are only as calculated, and are too unsure to count as results. The response to a field didn't converge with the k-points of our usual mesh, and a run on a finer one gave no result.", "Electronic permittivity ε∞, with the ions held: 6.83 along b, and from 6.78 to 7.85 in the plane of a and c, with a mean of 7.15. Well below the gap and above the vibrations, the mean gives a refractive index of 2.675, and the birefringence is 0.197.", "Born charges in e, as means over directions: Ag1 +0.88 (principal values +0.42, +1.04 and +1.19), Ag2 +1.16 (principal values +0.90, +1.04 and +1.52), Sb +3.09 (principal values +2.00, +2.94 and +4.35), S1 −2.02 (principal values −2.76, −1.97 and −1.33), S2 −2.09 (principal values −3.38, −1.52 and −1.38).", "The remaining notes are on the crystal's structure and ground state.", "Learned potentials relaxed some other structures of this formula and put them higher, and DFT didn't calculate them, so one may still be lower."]}, "run_times": {"this_property": ["HSE06 single point (16 atoms, 15 k-points): 22 s on 16 vCPUs (AMD EPYC).", "HSE06 DFPT permittivity and Born charges with their ground state (16 atoms, 15 k-points): 11 min on 32 vCPUs (AMD EPYC).", "r²SCAN DFPT permittivity and Born charges with their ground state (16 atoms, 15 k-points): 72 s on 16 vCPUs (AMD EPYC).", "r²SCAN DFPT permittivity and Born charges with their ground state (16 atoms, 40 k-points, further k-points of its own for the field's response): 42 s on 16 vCPUs (AMD EPYC).", "HSE06 DFPT permittivity and Born charges with their ground state, unfinished (16 atoms, 60 k-points): 10 h on 32 vCPUs (AMD EPYC).", "Together these used 327 vCPU-hours."]}}